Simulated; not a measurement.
{"formula": "CaMgIn2", "space_group": "Fm-3m", "property": "phonon spectrum", "method": {"name": "harmonic phonons by finite displacements in r²SCAN", "program": "The DFT code for the forces and phonopy 4.13 for the interpolation, with our own scripts for the force constants and sums", "known_error": "In our tests on crystals that r²SCAN makes metals without moments, the entropy at 298 K was typically 2% from the measured one and at worst 13% too low (13 crystals), the highest optical frequency at Γ, without any longitudinal shift, typically 4% and at worst 14% (14), and the zone's boundary wasn't tested."}, "notes": ["The force constants are from frozen waves at 6 distinct wavevectors, on a superlattice that is at least 14 Å across.", "The electrons are smeared by 0.15 eV, which weakens any anomaly that comes from the Fermi surface.", "The sums over the modes are given whether or not the crystal survives to each temperature, and leave out anharmonicity, thermal expansion and the electrons' part.", "The k-points can move a metal's low modes far: in our tests a denser mesh raised one by half in one metal, and made a large imaginary one real in another.", "An instability that the Fermi surface causes between the calculated wavevectors could be missed, as could a weak one to a uniform strain.", "The Debye temperature is that of a Debye spectrum with the same mean frequency, and can lie far from the usual one, which rests on the sound waves.", "The dispersion's lines are in the reciprocal axes of the conventional cell, and run from Γ up to the wave that doubles the primitive cell. A point with * is interpolated, which is least sure for the lowest branches, and can make a real mode imaginary."], "caution": "Some of these results are doubtful; see the notes after them.", "structure": {"cell": {"a": 7.384}, "sites": [["Ca", "4a", 0, 0, 0], ["Mg", "4b", 0.5, 0.5, 0.5], ["In", "8c", 0.25, 0.25, 0.25]], "relaxed_in": "r²SCAN", "starting_structure": "a calculated one from the Alexandria database"}, "values": {"has_imaginary_modes": false, "highest_frequency_cm-1": 205, "optical_frequencies_at_gamma_cm-1": [75, 75, 75, 165, 165, 165, 183, 183, 183], "frequencies_at_zone_boundary_cm-1": {"X": [35, 35, 85, 85, 86, 88, 148, 149, 149, 186, 205, 205], "L": [53, 53, 74, 74, 75, 85, 169, 169, 175, 176, 187, 187]}, "dispersion_cm-1": {"(ζ, 0, 0)": {"ζ = 0": [0, 0, 0, 75, 75, 75, 165, 165, 165, 183, 183, 183], "ζ = 1/4*": [24, 24, 36, 73, 73, 83, 166, 166, 166, 182, 186, 186], "ζ = 1/2": [42, 42, 65, 71, 71, 93, 161, 161, 165, 180, 195, 195], "ζ = 3/4*": [42, 42, 78, 78, 81, 92, 153, 153, 155, 184, 203, 203], "ζ = 1": [35, 35, 85, 85, 86, 88, 148, 149, 149, 186, 205, 205]}, "(ζ, ζ, 0)": {"ζ = 0": [0, 0, 0, 75, 75, 75, 165, 165, 165, 183, 183, 183], "ζ = 1/4*": [20, 35, 53, 74, 76, 85, 165, 165, 166, 185, 185, 188], "ζ = 1/2": [32, 54, 60, 78, 88, 91, 156, 158, 166, 185, 193, 195], "ζ = 3/4*": [34, 47, 74, 77, 87, 87, 149, 150, 165, 191, 193, 201], "ζ = 1": [35, 35, 85, 85, 86, 88, 148, 149, 149, 186, 205, 205]}, "(ζ, ζ, ζ)": {"ζ = 0": [0, 0, 0, 75, 75, 75, 165, 165, 165, 183, 183, 183], "ζ = 1/8*": [16, 16, 37, 74, 78, 78, 165, 166, 166, 184, 184, 184], "ζ = 1/4*": [32, 32, 61, 80, 80, 80, 160, 168, 168, 185, 185, 189], "ζ = 3/8*": [46, 46, 68, 78, 78, 89, 161, 169, 169, 187, 187, 187], "ζ = 1/2": [53, 53, 74, 74, 75, 85, 169, 169, 175, 176, 187, 187]}}, "density_of_states": {"bin_width_cm-1": 20, "percent_of_modes": [0, 7, 11, 14, 18, 0, 0, 13, 13, 23, 2]}, "mean_frequency_cm-1": 121, "mean_frequency_by_element_cm-1": {"Ca": 164, "Mg": 162, "In": 79}, "debye_temperature_of_the_mean_frequency_K": 232, "widest_gap_cm-1": 54, "branch_groups": [{"branches": 6, "range_cm-1": [0, 94], "kinetic_energy_percent": {"In": 90}}, {"branches": 6, "range_cm-1": [148, 205], "kinetic_energy_percent": {"Mg": 47, "Ca": 43}}], "zero_point_energy_meV_per_atom": 22.5, "vibrational_free_energy_meV_per_atom": {"50 K": 21, "100 K": 14, "200 K": -13, "298 K": -51, "600 K": -214, "1000 K": -489}, "vibrational_entropy_J_per_K_mol_atoms": {"50 K": 7.5, "100 K": 18.1, "200 K": 33.0, "298 K": 42.4, "600 K": 59.5, "1000 K": 72.2}, "isochoric_heat_capacity_J_per_K_mol_atoms": {"50 K": 11.3, "100 K": 19.0, "200 K": 23.1, "298 K": 24.1, "600 K": 24.7, "1000 K": 24.9}, "isochoric_specific_heat_at_298_K_J_per_g_K": 0.328, "mean_on_site_force_constant_N_per_m": {"Ca": 69, "Mg": 39, "In": 52}, "rms_displacement_along_one_axis_at_298_K_Å": {"Ca": 0.14, "Mg": 0.136, "In": 0.14}, "rms_displacement_along_one_axis_at_0_K_Å": {"Ca": 0.058, "Mg": 0.068, "In": 0.048}}, "ground_state": {"method": "r²SCAN", "program": "dft", "energy_above_hull_meV_per_atom": 70, "magnetic_order": "none"}, "notes_on_the_results": {"notes": ["The zone's boundary is listed only where a wave doubles the cell. The softest mode there has 83% of its kinetic energy on In and 14% on Ca, and moves the atoms mostly across the wavevector.", "It's calculated as a metal, without LO–TO splitting, so if the real crystal has a gap, the top of each band of modes may be too low."]}, "run_times": {"this_property": ["r²SCAN single point (4 atoms, 12×12×12 k-mesh): 9 s on 4 vCPUs (Intel Xeon).", "r²SCAN single point, 11 runs: from 13 s (4 atoms, 12×12×12 k-mesh) to 2.0 min (16 atoms, 432 k-points) on 16 vCPUs, summing to 8.9 min.", "phonopy, phonon spectrum and thermal properties from given force constants (4 atoms): 2 s on 4 vCPUs (AMD EPYC).", "phonopy, phonon density of states from given force constants (4 atoms): 2 s on 4 vCPUs (AMD EPYC).", "phonopy, phonon dispersion from given force constants (4 atoms): 2 s on 4 vCPUs (AMD EPYC).", "Together these used 2.4 vCPU-hours."]}}